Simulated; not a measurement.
{"formula": "Eu4OCl6", "space_group": "P6_3mc", "property": "band gap", "method": {"name": "HSE06, without phonons or spin–orbit coupling", "program": "our DFT code", "known_error": "In our tests on three rock-salt chalcogenides of divalent europium, HSE06's gap was 1 to 1.5 eV narrower than the measured one, and we have no test on its other compounds."}, "notes": ["The least direct gap is taken within one spin.", "With divalent europium this gap depends on the code: VASP's is usually about 0.3 eV narrower than our DFT code's.", "HSE06 with spin–orbit coupling isn't set up here for magnets.", "The remaining notes are on the crystal's structure and ground state.", "r²SCAN can make the volume of a compound of divalent Eu 5% too small.", "r²SCAN puts europium's filled 4f states too high, so the real gap may be much wider than r²SCAN's.", "r²SCAN+rVV10 can choose the wrong magnetic order, or give one to a crystal that really has none."], "structure": {"cell": {"a": 9.348, "c": 7.056}, "sites": [["Eu", "2b", "1/3", "2/3", 0], ["Eu", "6c", 0.1962, 0.8038, 0.434], ["O", "2b", "1/3", "2/3", 0.329], ["Cl", "6c", 0.1408, 0.8592, 0.0399], ["Cl", "6c", 0.4678, 0.5322, 0.7205]], "relaxed_in": "r²SCAN+rVV10", "starting_structure": "a measured one from the Crystallography Open Database"}, "values": {"band_gap_eV": 3.26, "gap_type": "indirect", "valence_top_at": "K", "conduction_bottom_at": "Γ", "least_direct_gap_eV": 3.3, "least_direct_gap_at": "Γ", "band_gap_with_spin_orbit_eV": null}, "ground_state": {"method": "r²SCAN+rVV10", "program": "our DFT code", "energy_above_hull_meV_per_atom": 0, "band_gap_eV": 1.3, "magnetic_order": "ferromagnetic"}, "notes_on_the_results": {"notes": ["Both edges belong to the majority spin."]}, "run_times": {"this_property": ["Our DFT code, HSE06 single point with band energies (22 atoms, 3×3×3 k-mesh, bands at 4 k-points, spin-polarised): 2.4 min on 32 vCPUs (AMD EPYC)."]}}